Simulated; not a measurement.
{"material": "amorphous Hf₇₀Y₃₀ oxide", "nominal_atomic_percent": {"Hf": 24.56, "O": 64.91, "Y": 10.53}, "how_its_cells_were_made": "The learned potential PET-MAD-S 1.6 cooled 6 melts of about 98 atoms (starting temperature 4300 to 4500 K) at 95 to 290 K/ps, with its pressure corrected to DFT's, to 45% of their starting temperature, and then to 300 K in a few ps. VASP, in r²SCAN+rVV10 without spin, then relaxed each glass's atoms and volume at 0 K. Springs kept the hot anions from pairing. So fast a quench leaves more disorder than a real glass has, and the composition may really crystallise or unmix.", "cell": "Number 4 of 6. One cell's values scatter about the glass's.", "atoms_in_the_cell": {"Hf": 24, "O": 63, "Y": 10}, "structure": {"method": "A learned potential's quench, last relaxed in r²SCAN+rVV10 by our DFT code.", "cubic_cell_side_angstrom": 10.769, "positions_angstrom": {"Hf": [[4.21, 1.55, 5.12], [8.01, 9.92, 9.27], [4.19, 2.21, 1.29], [7.28, 0.98, 6.07], [2.08, 6.57, 8.22], [9.65, 2.38, 8.23], [10.23, 2.02, 4.28], [1.28, 10.35, 9.38], [9.34, 9.63, 3.73], [2.54, 9.72, 5.6], [4.34, 9.33, 0.56], [6.95, 6.16, 3.31], [1.18, 4.28, 2.8], [1.45, 4.02, 6.15], [6.03, 9.37, 3.9], [4.89, 0.2, 8.49], [8.72, 7.96, 1.08], [10.1, 9.86, 6.84], [9.32, 4.56, 1.12], [4.59, 7.25, 6.12], [4.33, 5.28, 0.58], [7.83, 7.63, 6.12], [1.77, 10.37, 2.44], [1.5, 3.61, 9.84]], "O": [[2.16, 5.26, 4.61], [4.29, 8.93, 4.87], [5.16, 5.29, 5.92], [10.06, 6.6, 0.19], [2.51, 7.73, 6.34], [9.82, 8.28, 5.41], [8.13, 6.06, 1.77], [8.66, 8.63, 7.69], [3.33, 3.2, 10.51], [1.29, 2.94, 4.32], [8.56, 1.32, 9.69], [6.77, 0.08, 7.8], [1.38, 8.11, 9.27], [0.83, 1.71, 9.27], [0.82, 10.37, 0.51], [5.53, 9.46, 2.06], [3.32, 3.14, 5.94], [6.61, 4.26, 3.81], [10.53, 4.16, 8.88], [8.28, 4.69, 10.2], [5.96, 0.57, 4.44], [5.85, 9.56, 9.77], [2.68, 8.69, 1.56], [7.91, 3.19, 7.8], [4.56, 2.44, 3.33], [7.9, 7.75, 9.97], [9.93, 3.78, 3.09], [3.33, 0.42, 1.47], [2.35, 4.31, 8.02], [5.05, 6.1, 2.53], [10.3, 8.76, 2.17], [6.22, 7.46, 4.75], [7.63, 6.09, 7.46], [5.61, 3.84, 1.19], [10.1, 10.09, 8.95], [3.33, 10.3, 9.63], [7.79, 8.36, 2.96], [10.4, 0.08, 5.0], [8.62, 0.57, 2.96], [0.69, 6.18, 2.63], [5.42, 4.94, 9.6], [1.29, 10.12, 7.19], [2.26, 5.7, 10.24], [0.64, 5.91, 6.83], [4.58, 7.31, 0.09], [0.49, 3.84, 0.83], [5.83, 2.46, 6.19], [8.34, 6.05, 4.89], [4.03, 6.51, 7.98], [3.06, 4.26, 2.03], [7.73, 9.75, 5.24], [2.76, 0.43, 4.23], [0.39, 1.09, 2.62], [5.13, 2.07, 8.89], [5.95, 8.17, 7.17], [8.44, 9.88, 0.47], [8.26, 2.36, 4.91], [10.58, 2.86, 6.34], [5.91, 1.38, 0.91], [3.94, 0.18, 6.69], [1.43, 9.0, 4.07], [9.09, 0.77, 7.04], [8.37, 2.79, 1.21]], "Y": [[0.78, 7.02, 4.72], [1.27, 7.32, 0.72], [4.55, 3.92, 7.77], [9.66, 0.86, 0.91], [6.87, 2.97, 10.18], [4.3, 4.55, 3.92], [6.95, 2.23, 2.83], [7.43, 4.28, 5.94], [5.97, 7.1, 9.13], [9.28, 6.06, 8.91]]}}, "density": {"method": "The volume that VASP's r²SCAN+rVV10 gave after the learned potential's quench.", "known_error": "It was 4% from the measured density (root mean square) in 45 oxide glasses and dense films.", "g_per_cm3": 8.22}, "thermal_conductivity": {"method": "Calculated by the harmonic theory of Allen and Feldman, in r²SCAN+rVV10 without spin, by our plane-wave PAW DFT code. That relaxed the cell's atoms again at its volume, to 0.003 eV/Å, and found its force constants by perturbation theory, at 500 eV and Γ. They were interpolated to 4×4×4 wavevectors, with the long-ranged forces of the Born charges. A mode's diffusivity sums its couplings to the others by the heat flux, and we gave that sum's delta function a Gaussian's standard deviation of 1.1 meV, which is four spacings of the lower half of the modes. The modes have Bose–Einstein statistics, and the structure is frozen at every temperature. Anharmonicity, the long free paths of sound waves, any electrons' heat and a film's interfaces are left out.", "known_error": "It usually reads low, and it failed its check on films. For about 55 bulk oxide glasses at room temperature, it gave a median 0.8 of the measured value, and 0.65 to 1.1 for eight in ten. About a quarter of those were measured as diffusivities, which we multiplied by our own heat capacities. For 19 oxide and nitride films the median was 0.8 too, but that range was 0.5 to 1.6, and it predicted the changes between one laboratory's films no better than assuming none. In–Zn and In–Ga–Zn oxides read 0.45 to 0.75, and no oxide of Hf or Zr could be checked. Other temperatures are nearly unchecked, and the cold values can be much lower still, as Si₃N₄'s was at 100 K.", "at_300_k_w_per_m_k": 0.874, "along_x_y_and_z_at_300_k_w_per_m_k": [0.824, 0.859, 0.94], "by_temperature_w_per_m_k": {"100 K": 0.448, "150 K": 0.612, "200 K": 0.731, "250 K": 0.815, "300 K": 0.874, "400 K": 0.946, "500 K": 0.986, "600 K": 1.01}}, "dielectric_response": {"method": "Perturbation theory in r²SCAN+rVV10 by our DFT code, on a shifted 2×2×2 mesh, with the ions' part from the harmonic modes at Γ. One soft mode can dominate that part in a cell.", "known_error": "These weren't themselves checked against measurements. In 356 oxide cells both constants were a median 2% above those of a method in VASP, whose static constant erred by about 25% against measured oxides. That one was 1.6 to 1.8 times too high for five of nine films with much La or Zr, and only 0.4 to 0.6 of the four highest measured constants, those of Nb₂O₅, SrTa₂O₆, LaLuO₃ and a bismuth borate.", "electronic_dielectric_constant": 4.22, "static_dielectric_constant": 20.3, "mean_born_charges_e": {"Hf": 4.88, "O": -2.48, "Y": 3.89}}, "notes_on_the_results": {"remarks": ["1 of the 6 melts showed Bragg peaks at first, and ended amorphous only when cooled again, faster."]}, "run_times": ["r²SCAN+rVV10 relaxation, perturbation theory with a field and Allen–Feldman sums in our DFT code (97 atoms): 793 s on 16 vCPUs (AMD EPYC)."]}